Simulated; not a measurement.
{"formula": "LaSnTe3", "space_group": "C2/m", "property": "Mössbauer parameters", "of": {"nucleus": "119Sn"}, "method": {"name": "r²SCAN+rVV10", "program": "dft", "known_error": "In our tests its isomer shifts missed 27 measured ones by 0.12 mm/s on average, and its splittings were typically a quarter off, and too large for tin(II)."}, "notes": ["The parameters are for atoms at rest. Velocities are for the γ ray of 23.87 keV. The splitting has the sign of eQVzz, for the excited level's tabulated quadrupole moment Q of −132 mb (Stone, IAEA, INDC(NDS)-0833, 2021).", "The isomer shift is against CaSnO₃ or SnO₂, from the density at the nucleus by a straight line that is fitted to the measured shifts of 27 sites. How well it ranks similar crystals hasn't been tested.", "Spin–orbit coupling is left out, which can move the gradients at and beside Sn and Te. In our tests it moved some heavy elements' by next to nothing, and Bi's in Bi₂Se₃ by over half."], "caution": "The crystal's structure or ground state is in some doubt; see the notes after the results.", "values": {"sites": {"Sn": {"isomer_shift_mm_per_s": 3.38, "quadrupole_splitting_mm_per_s": 1.18, "Vzz_1e21_V_per_m2": -14.2, "asymmetry": 0.07, "Vzz_axis": "at 19° to its shortest bond (to Te)"}}}, "structure": {"cell": {"a": 18.553, "b": 4.657, "c": 8.512, "beta": 105.06}, "sites": [["La", "4i", 0.2213, 0, 0.2481], ["Sn", "4i", 0.4577, 0, 0.2993], ["Te", "4i", 0.0336, 0, 0.1686], ["Te", "4i", 0.1611, 0, 0.5731], ["Te", "4i", 0.3375, 0, 0.0135]], "relaxed_in": "r²SCAN+rVV10", "starting_structure": "a calculated one from the Alexandria database"}, "ground_state": {"method": "r²SCAN+rVV10", "program": "dft", "energy_above_hull_meV_per_atom": 111, "magnetic_order": "none"}, "notes_on_the_results": {"notes": ["By Löwdin's projections, Sn's valence shell holds 1.82 s and 1.97 p electrons, of which the p orbital along the axis of Vzz holds 0.75 electrons, and the two across it 0.61 each on average. These counts move charge from anions to cations, so they compare only between sites with like neighbours, and to about 0.03 electron. In our tests an imbalance of under 0.2 electron followed the gradient poorly. In a few test crystals an s electron was worth about +3.6 mm/s of shift, and a p electron −0.4.", "The remaining notes are on the crystal's structure and ground state.", "In r²SCAN+rVV10, a gap as narrow as this crystal's is often half the real one, or less."]}, "run_times": {"this_property": ["r²SCAN+rVV10 single point with electric field gradients (10 atoms, 135 k-points): 14 s on 16 vCPUs (AMD EPYC).", "r²SCAN+rVV10 single point (10 atoms, 135 k-points): 15 s on 16 vCPUs (AMD EPYC).", "Together these used 7.7 vCPU-minutes."]}}